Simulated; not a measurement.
{"formula": "CeAl2", "space_group": "Fd-3m", "property": "the elastic constants, and the bulk, shear and Young's moduli", "method": {"name": "small strains, starting from the crystal as relaxed in r²SCAN", "program": "VASP 6.6.1", "run_in": "r²SCAN", "as_run": ["VASP strained the relaxed crystal, in r²SCAN."], "in_general": "The cell is strained slightly along each independent direction, its atoms are relaxed, and the elastic constants are read from the stresses, in the ground state's own method and magnetic order. The moduli are Hill's means for a dense polycrystal at 0 K. They say how a perfect crystal gives at first, and nothing of when it yields or breaks. Our DFT code, VASP or ABINIT gives the forces and stresses, and our own scripts fit the constants to them. Outside our DFT code they also relax the atoms, and they correct VASP's stress for its cutoff."}, "notes": ["VASP strained the relaxed crystal, in r²SCAN."], "structure": {"origin_choice": 2, "cell": {"a": 7.959}, "sites": [["Ce", "8a", 0.125, 0.125, 0.125], ["Al", "16d", 0.5, 0.5, 0.5]], "relaxed_in": "r²SCAN", "starting_structure": "a measured one from the Crystallography Open Database"}, "values": {"bulk_modulus_in_GPa": null, "shear_modulus_in_GPa": null, "Young's_modulus_in_GPa": null}, "notes_on_the_results": {"notes": ["Stiffness: no result. This state's structure is not its own minimum, so it has no elastic constants."]}}